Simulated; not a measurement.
{"formula": "La2PtSn3", "space_group": "Pmm2", "property": "orbital make-up of the electronic states", "method": {"name": "r²SCAN, with Löwdin's projections of the states", "program": "our DFT code", "known_error": "In our tests on 61 crystals, our DFT code and VASP agreed within 0.05 eV on a centre and 1 point on a share nine times in ten, but another choice of orbitals often changes a share by 10 to 60% of itself, and typically moves a centre by 0.1 eV, or by 0.3 for an early metal's d and 0.7 for a metal's p."}, "notes": ["Our DFT code projects the states on free atoms' orbitals, made orthogonal by Löwdin's method, and our own script averages over energy, so counts and shares are approximate.", "A shell's centre is the mean energy of the middle 80% of its filled states, over all its element's atoms, and its marks are the means around their 10% and 90% points. Its count includes its share of the bonds, so a formally empty shell has one too.", "Energies are from the Fermi level, and states are counted down to −12 eV, or −17 for La 5d, Sn 5s and Sn 5p. A shell may have gaps between its marks, so its centre is a mean and needn't be a level. Weight in a distant band can pull a mark far out, and the centre too.", "Densities of states are of both spins, and are converged to about 5%, except beside narrow peaks and in dips. Those at the Fermi level are averaged over about 0.1 eV, so beside a steep edge they take in its tail.", "The rest of the states lies in shells that aren't named, such as most elements' outer s, or in no orbital, as between the atoms. Most metals' empty p shells aren't projected on, so their neighbours' counts and shares take in part of that weight.", "The d shell of La is wide enough to take in part of the neighbours' states, so its weight in the filled states and at the Fermi level can be too high.", "The f shell of La is empty in the free atom, so its count is mixed in from other states, and its weight in the filled states and at the Fermi level depends much on the projection.", "These states are calculated without spin–orbit coupling, which would split Pt 5d and Sn 5p."], "structure": {"cell": {"a": 4.399, "b": 4.804, "c": 7.933}, "sites": [["La", "1a", 0, 0, 0], ["La", "1b", 0, 0.5, 0.4786], ["Pt", "1c", 0.5, 0, 0.2967], ["Sn", "1c", 0.5, 0, 0.6271], ["Sn", "1d", 0.5, 0.5, 0.1662], ["Sn", "1d", 0.5, 0.5, 0.8123]], "relaxed_in": "r²SCAN", "starting_structure": "a calculated one from the Alexandria database"}, "values": {"filled_shells": {"La 5d": {"electrons_per_atom": 2.1, "centre_eV": -2.3, "lower_mark_eV": -6.9, "upper_mark_eV": -0.4}, "La 4f": {"electrons_per_atom": 0.2, "centre_eV": -1.66, "lower_mark_eV": -4.6, "upper_mark_eV": -0.3}, "Pt 5d": {"electrons_per_atom": 9.1, "centre_eV": -3.42, "lower_mark_eV": -4.6, "upper_mark_eV": -2.0}, "Sn 5s": {"electrons_per_atom": 1.3, "centre_eV": -7.93, "lower_mark_eV": -9.8, "upper_mark_eV": -3.5}, "Sn 5p": {"electrons_per_atom": 2.8, "centre_eV": -2.85, "lower_mark_eV": -6.4, "upper_mark_eV": -0.8}}, "states_at_the_fermi_level_per_eV_per_atom": 0.45, "mean_states_per_eV_per_atom_in_ranges_from_the_fermi_level": {"−1.5 to 0 eV": 0.55, "−0.3 to 0 eV": 0.35, "0 to 0.3 eV": 0.52, "0 to 1.5 eV": 0.73}, "shares_at_the_fermi_level_percent": {"La 5d": 53, "Sn 5p": 21, "La 4f": 6, "Pt 5d": 6, "Sn 5s": 5, "the rest": 10}, "states_at_the_fermi_level_per_eV_per_atom_of_its_element": {"La 5d": 0.71, "La 4f": 0.077, "Pt 5d": 0.15, "Sn 5s": 0.043, "Sn 5p": 0.19}}, "ground_state": {"method": "r²SCAN", "program": "our DFT code", "energy_above_hull_meV_per_atom": 63, "magnetic_order": "none"}, "notes_on_the_results": {"notes": ["Within 1.5 eV of the Fermi level the density of states, per eV and atom and averaged over about 0.1 eV, is highest (1.65) at the upper end of that range. Within 1.5 eV of the Fermi level it is lowest (0.32) at −0.25 eV."]}, "run_times": {"this_property": ["Our DFT code, r²SCAN single point with density of states (6 atoms, 320 k-points, 1,890-point k-mesh for the density of states): 60 s on 16 vCPUs (Intel Xeon)."]}}